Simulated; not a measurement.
{"formula": "Cs2TiCl6", "space_group": "Fm-3m", "property": "lattice thermal conductivity", "of": {"temperature_K": 600}, "method": {"name": "the phonons' Boltzmann equation with three-phonon, four-phonon and isotope scattering, and wave-like tunnelling between branches, on forces from r²SCAN+rVV10", "program": "The DFT code, phono3py 4.13 and FourPhonon 1.3, with our own scripts for the force constants", "known_error": "In our tests near 300 K, some in PBEsol, crystals that were too anharmonic for this method or had imaginary modes came out at 0.3 to 4 times the measured value."}, "notes": ["Wavevectors q are in the reciprocal axes of the conventional cell.", "The remaining notes are on the crystal's structure and ground state.", "The gap of a halide in r²SCAN+rVV10 is typically 25 to 35% too narrow, by our tests."], "caution": "Some of these results are doubtful; see the notes after them.", "structure": {"cell": {"a": 10.149}, "sites": [["Cs", "8c", 0.25, 0.25, 0.25], ["Ti", "4a", 0, 0, 0], ["Cl", "24e", 0.2318, 0, 0]], "relaxed_in": "r²SCAN+rVV10", "starting_structure": "a measured one from the Crystallography Open Database"}, "values": {"conductivity_W_per_m_K": null}, "ground_state": {"method": "r²SCAN+rVV10", "program": "dft", "energy_above_hull_meV_per_atom": 0, "magnetic_order": "none"}, "notes_on_the_results": {"notes": ["The conductivity isn't settled, since in displacements as large as thermal motion's at 600 K the cubic forces are 31.7% of the harmonic ones, and we trust force constants of the lattice at rest only up to 30%. The fitted force constants give no imaginary phonon.", "Its phonons' widths are on average 10.9% of their frequencies, where we trust this perturbation theory only up to 8%. Without four-phonon scattering, whose calculated rates are unsure once they are so high, the mean width would be 5.5%. The solution itself came to 0.47 W/(m K), as a mean over directions. That and the figures below may be far off, and count as no values. In our tests, crystals that were too anharmonic mostly came out at 0.4 to 0.9 times their measured conductivities, but CuI at 4 times. The force constants were fitted to the forces in 56 randomly displaced supercells, with Born charges found by perturbation theory with r²SCAN.", "The heat capacity is 1.40 MJ/(m³ K). In displacements as large as classical thermal motion's, the cubic forces are 32% of the harmonic ones. The strongest bonds set that figure, which says little of a loosely held atom. Over all the modes, most of which carry little heat, the phonons' widths are on average 10.9% of their frequencies, and would be 5.5% without four-phonon scattering. Four-phonon collisions make 25% of the scattering of those that carry the heat.", "Half of the heat is carried by phonons below 27 cm⁻¹, and nine tenths below 83, in a spectrum that reaches 378 and whose widest gap runs from 256 to 314. Half is carried by free paths of over 5.3 nm, in modes that hold 1.1% of the heat capacity. Half is carried by phonons that are faster than 1.6 km/s, and half by those that live longer than 3.4 ps. These medians follow whichever modes still carry the heat, so more scattering can raise them.", "By frequency, in steps of 50 cm⁻¹ from zero, the shares of the heat are 80, 11, 0, 1, 1, 0 and 5%, with 2% above 350. By branch, counted from the lowest at each wavevector, the first 6 carry 26, 25, 31, 1, 1 and 5%, and the other 21 together 11%.", "These are the 8 modes with the largest shares of the heat on this mesh of 1,331 wavevectors, each with its number of equivalent wavevectors, its frequency, speed and lifetime, and their joint share: branch 3 at q = (1/11, 1/11, 1/11), ×8, 15 cm⁻¹, 3.0 km/s, 18 ps, 8.1%; branch 3 at q = (2/11, 0, 0), ×6, 16 cm⁻¹, 2.6 km/s, 25 ps, 6.4%; branch 1 at q = (3/11, 1/11, 1/11), ×24, 15 cm⁻¹, 1.7 km/s, 12 ps, 3.8%; branch 2 at q = (3/11, 1/11, 1/11), ×24, 17 cm⁻¹, 1.6 km/s, 11 ps, 3.3%; branch 3 at q = (3/11, 1/11, 1/11), ×24, 28 cm⁻¹, 2.7 km/s, 4.0 ps, 3.3%; branch 2 at q = (1/11, 1/11, 1/11), ×8, 8 cm⁻¹, 1.5 km/s, 22 ps, 2.4%; branch 1 at q = (1/11, 1/11, 1/11), ×8, 8 cm⁻¹, 1.5 km/s, 22 ps, 2.4%; branch 3 at q = (2/11, 2/11, 0), ×12, 24 cm⁻¹, 2.7 km/s, 5.0 ps, 2.3%. The modes nearest Γ also stand for the longer waves that the mesh misses, so their shares, and those of the lowest frequencies, depend on the mesh. The four-phonon rates are sampled at random, so the lifetime and share of a mode that is scattered mostly that way can be far off.", "It would be 32% higher without four-phonon scattering, the same with one isotope of each element, and 1% lower by relaxation times, which treat every collision as resisting the flow. Tunnelling between modes gives 31% of it, or 0.14 W/(m K), which is left out of the shares of the heat above. Our own correction for the longest sound waves, which phono3py's mesh samples poorly, gives 8% of the conductivity. In grains of 100 nm, whose walls scatter every phonon, it is 0.42 W/(m K), or 89% as much. That includes 0.14 W/(m K) of tunnelling, which was calculated again with the walls' scattering added to the modes' widths. Of the heat in those grains, tunnelling aside, half is carried below 29 cm⁻¹ and nine tenths below 186, and the lowest three branches carry 79%. Tunnelling isn't calculated again for the mean values without four-phonon scattering and with one isotope of each element, but is held at 0.14 W/(m K).", "By the fitted force constants, the lowest optical mode at Γ is 58 cm⁻¹, with 99% of its kinetic energy on Cs; and the lowest mode of the waves that double the cell, at L, is 31 cm⁻¹, moving the atoms mostly across the wavevector, with 53% of its kinetic energy on Cs, 36% on Cl and 11% on Ti. Under 40 cm⁻¹ the fit can be off by tens of cm⁻¹, and can hide a weak instability. A mode can be low because its atoms are heavy, so these shares needn't show which atom is held most loosely.", "At 600 K its phonons are strongly damped. Heat then also shifts their frequencies, which is left out, and can change the value by a third or more.", "A separate calculation of its harmonic spectrum, by frozen waves, found no imaginary mode at its own wavevectors."]}, "run_times": {"this_property": ["Drawing of randomly displaced supercells: 1 s on 4 vCPUs (AMD EPYC).", "r²SCAN+rVV10 single point, 40 runs: from 10 s (27 atoms, 4 k-points) to 17 s (36 atoms, 4 k-points) on 4 vCPUs (AMD EPYC), summing to 9.2 min.", "r²SCAN+rVV10 single point, 20 runs: from 7 s (27 atoms, 9 k-points) to 11 s (45 atoms, 2×2×2 k-mesh) on 16 vCPUs (AMD EPYC), summing to 2.7 min.", "r²SCAN DFPT permittivity and Born charges with their ground state (9 atoms, 4×4×4 k-mesh, further k-points of its own for the field's response): 17 s on 4 vCPUs (AMD EPYC).", "phono3py and FourPhonon, phonon Boltzmann transport with three-phonon scattering and randomly sampled four-phonon processes, after a fit of force constants to given forces (9 atoms, 1,331 three-phonon q-points): 55 s on 16 vCPUs (AMD EPYC).", "Together these used 96 vCPU-minutes."]}}